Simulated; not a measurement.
{"formula": "Na3FeF6", "space_group": "P2_1/c", "property": "infrared spectrum", "method": {"name": "r²SCAN+U (U = 2.5 eV on Fe), from the harmonic vibrations at Γ and the Born charges, with those charges from Berry phases, and with the electronic permittivity in HSE06", "program": "dft", "known_error": "In our tests of r²SCAN on 200 measured infrared and Raman lines of 41 crystals, half of the frequencies were within 1.6% and nine in ten within 7%, soft ones worst, but no intensity was compared with a measurement; none of those tests was on a magnet."}, "notes": ["In our tests HSE06's electronic permittivity was 5% below the measured one in MnO, and 7 to 25% below PBEsol+U's in four oxides.", "By symmetry, the optical modes are 12Ag + 12Bg, seen in Raman spectra alone; and 17Au + 16Bu, seen in infrared spectra alone.", "Only a few kinds of bond are examined in naming a mode's motion, so it may also stretch others.", "The magnetic order has less symmetry than the atoms, and the modes are averaged over its domains, so any splitting that it causes is left out.", "The lines are at their harmonic, transverse frequencies. Stability away from Γ wasn't calculated. Intensities are areas, averaged over directions and for a mole of the formula as it's written. A relative one has the largest as 100, and is null where symmetry forbids the line. Brackets give the direction of the field that is absorbed. Only the main shares of the kinetic energy are given.", "The remaining notes are on the crystal's structure and ground state.", "In our tests on five chlorides and bromides, the gap in r²SCAN with a U was up to 1.5 eV too narrow. We have tested no fluoride, whose gap may be several eV too narrow.", "r²SCAN+U can choose the wrong magnetic order, or give one to a crystal that really has none."], "caution": "The crystal's structure or ground state is in some doubt; see the notes after the results.", "structure": {"cell": {"a": 5.453, "b": 5.727, "c": 9.543, "beta": 124.14}, "sites": [["Na", "2a", 0, 0, 0], ["Na", "4e", 0.2237, 0.0622, 0.7437], ["Fe", "2d", 0.5, 0, 0.5], ["F", "4e", 0.1565, 0.1786, 0.4459], ["F", "4e", 0.2562, 0.7193, 0.4252], ["F", "4e", 0.3945, 0.0589, 0.2717]], "relaxed_in": "r²SCAN+U (U = 2.5 eV on Fe)", "starting_structure": "a measured one from the Crystallography Open Database"}, "values": {"infrared_active_lines": 33, "strongest_line_cm-1": 461, "its_intensity_km_per_mol": 365, "total_intensity_km_per_mol": 2091, "highest_polar_longitudinal_frequency_cm-1": 574, "lines": [{"frequency_cm-1": 61, "symmetry": "Bu (⊥ b)", "relative_intensity": 22, "raman_active": false, "kinetic_energy": "F 61%, Na 23%, Fe 16%", "motion": "shifts FeF₆ groups"}, {"frequency_cm-1": 66, "symmetry": "Au (∥ b)", "relative_intensity": 1, "raman_active": false, "kinetic_energy": "F 59%, Fe 24%, Na 17%", "motion": "shifts FeF₆ groups"}, {"frequency_cm-1": 77, "symmetry": "Ag", "relative_intensity": null, "raman_active": true, "kinetic_energy": "F 64%, Na 36%", "motion": "turns FeF₆ groups"}, {"frequency_cm-1": 86, "symmetry": "Bg", "relative_intensity": null, "raman_active": true, "kinetic_energy": "F 85%, Na 15%", "motion": "turns FeF₆ groups"}, {"frequency_cm-1": 92, "symmetry": "Ag", "relative_intensity": null, "raman_active": true, "kinetic_energy": "F 89%", "motion": "turns FeF₆ groups"}, {"frequency_cm-1": 117, "symmetry": "Au (∥ b)", "relative_intensity": 6, "raman_active": false, "kinetic_energy": "Na 68%, F 29%"}, {"frequency_cm-1": 120, "symmetry": "Au (∥ b)", "relative_intensity": 0, "raman_active": false, "kinetic_energy": "F 42%, Fe 34%, Na 24%", "motion": "shifts FeF₆ groups"}, {"frequency_cm-1": 129, "symmetry": "Bu (⊥ b)", "relative_intensity": 14, "raman_active": false, "kinetic_energy": "Na 44%, F 34%, Fe 22%"}, {"frequency_cm-1": 135, "symmetry": "Bg", "relative_intensity": null, "raman_active": true, "kinetic_energy": "F 76%, Na 24%", "motion": "turns FeF₆ groups"}, {"frequency_cm-1": 141, "symmetry": "Bg", "relative_intensity": null, "raman_active": true, "kinetic_energy": "F 82%, Na 18%", "motion": "turns FeF₆ groups"}, {"frequency_cm-1": 145, "symmetry": "Bu (⊥ b)", "relative_intensity": 3, "raman_active": false, "kinetic_energy": "Na 63%, F 34%"}, {"frequency_cm-1": 146, "symmetry": "Au (∥ b)", "relative_intensity": 2, "raman_active": false, "kinetic_energy": "Na 64%, F 34%"}, {"frequency_cm-1": 149, "symmetry": "Ag", "relative_intensity": null, "raman_active": true, "kinetic_energy": "Na 79%, F 21%"}, {"frequency_cm-1": 151, "symmetry": "Au (∥ b)", "relative_intensity": 1, "raman_active": false, "kinetic_energy": "F 69%, Na 18%", "motion": "bends FeF₆ groups"}, {"frequency_cm-1": 152, "symmetry": "Bu (⊥ b)", "relative_intensity": 28, "raman_active": false, "kinetic_energy": "F 53%, Na 41%"}, {"frequency_cm-1": 166, "symmetry": "Bg", "relative_intensity": null, "raman_active": true, "kinetic_energy": "Na 74%, F 26%"}, {"frequency_cm-1": 167, "symmetry": "Ag", "relative_intensity": null, "raman_active": true, "kinetic_energy": "F 76%, Na 24%", "motion": "turns FeF₆ groups"}, {"frequency_cm-1": 168, "symmetry": "Au (∥ b)", "relative_intensity": 7, "raman_active": false, "kinetic_energy": "Na 48%, F 47%"}, {"frequency_cm-1": 190, "symmetry": "Au (∥ b)", "relative_intensity": 0, "raman_active": false, "kinetic_energy": "F 53%, Na 34%", "motion": "bends FeF₆ groups"}, {"frequency_cm-1": 193, "symmetry": "Bu (⊥ b)", "relative_intensity": 20, "raman_active": false, "kinetic_energy": "Na 61%, F 36%"}, {"frequency_cm-1": 202, "symmetry": "Ag", "relative_intensity": null, "raman_active": true, "kinetic_energy": "Na 59%, F 41%"}, {"frequency_cm-1": 204, "symmetry": "Bg", "relative_intensity": null, "raman_active": true, "kinetic_energy": "Na 54%, F 46%"}, {"frequency_cm-1": 207, "symmetry": "Au (∥ b)", "relative_intensity": 6, "raman_active": false, "kinetic_energy": "Na 65%, F 24%"}, {"frequency_cm-1": 207, "symmetry": "Bu (⊥ b)", "relative_intensity": 3, "raman_active": false, "kinetic_energy": "Na 54%, F 37%"}, {"frequency_cm-1": 213, "symmetry": "Bg", "relative_intensity": null, "raman_active": true, "kinetic_energy": "Na 84%, F 16%"}, {"frequency_cm-1": 219, "symmetry": "Ag", "relative_intensity": null, "raman_active": true, "kinetic_energy": "Na 72%, F 28%"}, {"frequency_cm-1": 219, "symmetry": "Bu (⊥ b)", "relative_intensity": 10, "raman_active": false, "kinetic_energy": "F 51%, Na 45%"}, {"frequency_cm-1": 229, "symmetry": "Au (∥ b)", "relative_intensity": 0, "raman_active": false, "kinetic_energy": "F 53%, Na 42%"}, {"frequency_cm-1": 238, "symmetry": "Bu (⊥ b)", "relative_intensity": 13, "raman_active": false, "kinetic_energy": "Na 49%, F 36%"}, {"frequency_cm-1": 245, "symmetry": "Au (∥ b)", "relative_intensity": 4, "raman_active": false, "kinetic_energy": "Na 56%, F 41%"}, {"frequency_cm-1": 247, "symmetry": "Bu (⊥ b)", "relative_intensity": 11, "raman_active": false, "kinetic_energy": "Na 48%, F 40%"}, {"frequency_cm-1": 261, "symmetry": "Au (∥ b)", "relative_intensity": 37, "raman_active": false, "kinetic_energy": "Na 55%, F 42%"}, {"frequency_cm-1": 264, "symmetry": "Ag", "relative_intensity": null, "raman_active": true, "kinetic_energy": "F 84%, Na 16%", "motion": "bends FeF₆ groups"}, {"frequency_cm-1": 267, "symmetry": "Bu (⊥ b)", "relative_intensity": 10, "raman_active": false, "kinetic_energy": "F 64%, Na 27%", "motion": "bends FeF₆ groups"}, {"frequency_cm-1": 274, "symmetry": "Bg", "relative_intensity": null, "raman_active": true, "kinetic_energy": "F 85%, Na 15%", "motion": "bends FeF₆ groups"}, {"frequency_cm-1": 277, "symmetry": "Au (∥ b)", "relative_intensity": 17, "raman_active": false, "kinetic_energy": "F 51%, Fe 32%, Na 17%", "motion": "bends FeF₆ groups"}, {"frequency_cm-1": 278, "symmetry": "Ag", "relative_intensity": null, "raman_active": true, "kinetic_energy": "F 98%", "motion": "bends FeF₆ groups"}, {"frequency_cm-1": 283, "symmetry": "Bu (⊥ b)", "relative_intensity": 32, "raman_active": false, "kinetic_energy": "F 65%, Na 18%, Fe 17%", "motion": "bends FeF₆ groups"}, {"frequency_cm-1": 289, "symmetry": "Ag", "relative_intensity": null, "raman_active": true, "kinetic_energy": "F 99%", "motion": "bends FeF₆ groups"}, {"frequency_cm-1": 298, "symmetry": "Bg", "relative_intensity": null, "raman_active": true, "kinetic_energy": "F 97%", "motion": "bends FeF₆ groups"}, {"frequency_cm-1": 301, "symmetry": "Bg", "relative_intensity": null, "raman_active": true, "kinetic_energy": "F 91%", "motion": "bends FeF₆ groups"}, {"frequency_cm-1": 306, "symmetry": "Bu (⊥ b)", "relative_intensity": 22, "raman_active": false, "kinetic_energy": "F 52%, Fe 27%, Na 21%", "motion": "bends FeF₆ groups"}, {"frequency_cm-1": 319, "symmetry": "Au (∥ b)", "relative_intensity": 2, "raman_active": false, "kinetic_energy": "F 56%, Na 30%", "motion": "bends FeF₆ groups"}, {"frequency_cm-1": 320, "symmetry": "Bu (⊥ b)", "relative_intensity": 2, "raman_active": false, "kinetic_energy": "Na 45%, F 36%, Fe 18%"}, {"frequency_cm-1": 334, "symmetry": "Au (∥ b)", "relative_intensity": 0, "raman_active": false, "kinetic_energy": "F 57%, Na 29%", "motion": "bends FeF₆ groups"}, {"frequency_cm-1": 378, "symmetry": "Ag", "relative_intensity": null, "raman_active": true, "kinetic_energy": "F 100%", "motion": "stretches Fe–F antisymmetrically"}, {"frequency_cm-1": 387, "symmetry": "Ag", "relative_intensity": null, "raman_active": true, "kinetic_energy": "F 100%", "motion": "stretches Fe–F antisymmetrically"}, {"frequency_cm-1": 391, "symmetry": "Bg", "relative_intensity": null, "raman_active": true, "kinetic_energy": "F 100%", "motion": "stretches Fe–F antisymmetrically"}, {"frequency_cm-1": 430, "symmetry": "Bg", "relative_intensity": null, "raman_active": true, "kinetic_energy": "F 96%", "motion": "stretches Fe–F antisymmetrically"}, {"frequency_cm-1": 451, "symmetry": "Bu (⊥ b)", "relative_intensity": 74, "raman_active": false, "kinetic_energy": "F 70%, Fe 30%", "motion": "stretches Fe–F antisymmetrically"}, {"frequency_cm-1": 461, "symmetry": "Au (∥ b)", "relative_intensity": 100, "raman_active": false, "kinetic_energy": "F 68%, Fe 31%", "motion": "stretches Fe–F antisymmetrically"}, {"frequency_cm-1": 466, "symmetry": "Bu (⊥ b)", "relative_intensity": 70, "raman_active": false, "kinetic_energy": "F 68%, Fe 31%", "motion": "stretches Fe–F antisymmetrically"}, {"frequency_cm-1": 485, "symmetry": "Au (∥ b)", "relative_intensity": 4, "raman_active": false, "kinetic_energy": "F 64%, Fe 35%", "motion": "stretches Fe–F antisymmetrically"}, {"frequency_cm-1": 496, "symmetry": "Bu (⊥ b)", "relative_intensity": 49, "raman_active": false, "kinetic_energy": "F 66%, Fe 33%", "motion": "stretches Fe–F antisymmetrically"}, {"frequency_cm-1": 506, "symmetry": "Au (∥ b)", "relative_intensity": 2, "raman_active": false, "kinetic_energy": "F 63%, Fe 37%", "motion": "stretches Fe–F antisymmetrically"}, {"frequency_cm-1": 522, "symmetry": "Ag", "relative_intensity": null, "raman_active": true, "kinetic_energy": "F 100%", "motion": "stretches Fe–F symmetrically"}, {"frequency_cm-1": 524, "symmetry": "Bg", "relative_intensity": null, "raman_active": true, "kinetic_energy": "F 99%", "motion": "stretches Fe–F symmetrically"}]}, "ground_state": {"method": "r²SCAN+U", "program": "dft", "energy_above_hull_meV_per_atom": 0, "magnetic_order": "antiferromagnetic", "kind_of_order_is_decided_in_this_method": false}, "notes_on_the_results": {"notes": ["The Born charges, as means over directions and each element's atoms, are 1.08 for Na, 3.07 for Fe and −1.05 for F. A line's dipole needn't follow from the mean Born charges, since their principal values run from −1.59 to −0.76 for F.", "The remaining notes are on the crystal's structure and ground state.", "The crystal's relaxation began in space group P2_1 with 20 atoms in the primitive cell, and ended within 0.03 Å of the higher symmetry of space group P2_1/c.", "The magnetic order is undecided, since the lowest states are too close to rank with confidence."]}, "run_times": {"this_property": ["r²SCAN+U finite-difference Γ-point phonons with their ground state (20 atoms, 36 k-points, spin-polarised): 9.9 min on 16 vCPUs (AMD EPYC).", "r²SCAN+U single point with Berry-phase polarisation, 61 runs (20 atoms, 60 k-points, spin-polarised): 11 to 50 s each on 16 vCPUs, summing to 15 min.", "HSE06 single point (20 atoms, 12 k-points, spin-polarised): 28 s on 16 vCPUs (AMD EPYC).", "HSE06 DFPT permittivity and Born charges with their ground state (20 atoms, 12 k-points, further k-points of its own for the field's response, spin-polarised): 6.0 min on 16 vCPUs (AMD EPYC).", "Together these used 8.3 vCPU-hours."]}}